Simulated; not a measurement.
{"formula": "LaMnN2", "space_group": "Pmmn", "property": "infrared spectrum", "method": {"name": "r²SCAN, from the harmonic vibrations at Γ and the Born charges, with those charges from Berry phases, and with the electronic permittivity in PBEsol+U (U = 3.9 eV on Mn)", "program": "dft", "known_error": "In our tests of r²SCAN on 200 measured infrared and Raman lines of 41 crystals, half of the frequencies were within 1.6% and nine in ten within 7%, soft ones worst, but no intensity was compared with a measurement; none of those tests was on a magnet."}, "notes": ["By symmetry, the optical modes are 4Ag + 4B2g + 4B3g, seen in Raman spectra alone; and 3B1u + 3B2u + 3B3u, seen in infrared spectra alone.", "Only a few kinds of bond are examined in naming a mode's motion, so it may also stretch others.", "The magnetic order has less symmetry than the atoms, and the modes are averaged over its domains, so any splitting that it causes is left out.", "The lines are at their harmonic, transverse frequencies. Stability away from Γ wasn't calculated. Intensities are areas, averaged over directions and for a mole of the formula as it's written. A relative one has the largest as 100, and is null where symmetry forbids the line. Brackets give the direction of the field that is absorbed. Only the main shares of the kinetic energy are given.", "The remaining notes are on the crystal's structure and ground state.", "r²SCAN can choose the wrong magnetic order, or give one to a crystal that really has none."], "caution": "Some of these results are doubtful; see the notes after them.", "values": {"infrared_active_lines": 9, "strongest_line_cm-1": 516, "its_intensity_km_per_mol": 2289, "total_intensity_km_per_mol": 7471, "highest_polar_longitudinal_frequency_cm-1": 679, "lines": [{"frequency_cm-1": 93, "symmetry": "B2g", "relative_intensity": null, "raman_active": true, "kinetic_energy": "La 91%"}, {"frequency_cm-1": 116, "symmetry": "B3g", "relative_intensity": null, "raman_active": true, "kinetic_energy": "La 98%"}, {"frequency_cm-1": 128, "symmetry": "B3u (∥ a)", "relative_intensity": 5, "raman_active": false, "kinetic_energy": "Mn 54%, La 36%"}, {"frequency_cm-1": 137, "symmetry": "B2u (∥ b)", "relative_intensity": 9, "raman_active": false, "kinetic_energy": "Mn 47%, La 37%, N 17%"}, {"frequency_cm-1": 170, "symmetry": "Ag", "relative_intensity": null, "raman_active": true, "kinetic_energy": "La 98%"}, {"frequency_cm-1": 188, "symmetry": "B2g", "relative_intensity": null, "raman_active": true, "kinetic_energy": "Mn 86%"}, {"frequency_cm-1": 192, "symmetry": "B1u (∥ c)", "relative_intensity": 15, "raman_active": false, "kinetic_energy": "Mn 40%, La 36%, N 24%"}, {"frequency_cm-1": 202, "symmetry": "B3u (∥ a)", "relative_intensity": 47, "raman_active": false, "kinetic_energy": "N 90%"}, {"frequency_cm-1": 211, "symmetry": "B2g", "relative_intensity": null, "raman_active": true, "kinetic_energy": "N 97%"}, {"frequency_cm-1": 241, "symmetry": "B3g", "relative_intensity": null, "raman_active": true, "kinetic_energy": "Mn 62%, N 36%"}, {"frequency_cm-1": 242, "symmetry": "Ag", "relative_intensity": null, "raman_active": true, "kinetic_energy": "Mn 91%"}, {"frequency_cm-1": 310, "symmetry": "B3u (∥ a)", "relative_intensity": 33, "raman_active": false, "kinetic_energy": "N 87%", "motion": "stretches Mn–N"}, {"frequency_cm-1": 322, "symmetry": "B2u (∥ b)", "relative_intensity": 28, "raman_active": false, "kinetic_energy": "N 92%"}, {"frequency_cm-1": 337, "symmetry": "B1u (∥ c)", "relative_intensity": 76, "raman_active": false, "kinetic_energy": "N 67%, Mn 33%", "motion": "stretches Mn–N"}, {"frequency_cm-1": 348, "symmetry": "B3g", "relative_intensity": null, "raman_active": true, "kinetic_energy": "N 69%, Mn 31%"}, {"frequency_cm-1": 378, "symmetry": "Ag", "relative_intensity": null, "raman_active": true, "kinetic_energy": "N 95%"}, {"frequency_cm-1": 401, "symmetry": "B2g", "relative_intensity": null, "raman_active": true, "kinetic_energy": "N 96%", "motion": "stretches Mn–N"}, {"frequency_cm-1": 506, "symmetry": "Ag", "relative_intensity": null, "raman_active": true, "kinetic_energy": "N 94%", "motion": "stretches Mn–N"}, {"frequency_cm-1": 512, "symmetry": "B1u (∥ c)", "relative_intensity": 12, "raman_active": false, "kinetic_energy": "N 97%", "motion": "stretches Mn–N"}, {"frequency_cm-1": 516, "symmetry": "B2u (∥ b)", "relative_intensity": 100, "raman_active": false, "kinetic_energy": "N 78%, Mn 22%", "motion": "stretches Mn–N"}, {"frequency_cm-1": 627, "symmetry": "B3g", "relative_intensity": null, "raman_active": true, "kinetic_energy": "N 95%", "motion": "stretches Mn–N"}]}, "structure": {"origin_choice": 2, "cell": {"a": 3.547, "b": 3.896, "c": 7.774}, "sites": [["La", "2a", 0.25, 0.25, 0.1693], ["Mn", "2a", 0.25, 0.25, 0.5868], ["N", "2a", 0.25, 0.25, 0.8485], ["N", "2b", 0.25, 0.75, 0.5649]], "relaxed_in": "r²SCAN", "starting_structure": "a calculated one, made by putting other elements into a structure from the Materials Project or the Crystallography Open Database and relaxing it with the learned potential PET-OMat"}, "ground_state": {"method": "r²SCAN", "program": "dft", "energy_above_hull_meV_per_atom": 0, "magnetic_order": "antiferromagnetic"}, "notes_on_the_results": {"notes": ["HSE06 gave no electronic permittivity. The response to a field didn't converge with the k-points of our usual mesh, and no finer one was run. So PBEsol stood in for HSE06, with a U of 3.9 eV on Mn. In our tests PBEsol+U's value was 8 to 34% above HSE06's in seven magnets, and 81% in one with a narrow gap, so it doesn't compare well with another crystal's in HSE06.", "The Born charges, as means over directions and each element's atoms, are 4.46 for La, 3.18 for Mn and −3.82 for N. A line's dipole needn't follow from the mean Born charges, since their principal values run from 2.45 to 4.49 for Mn and from −5.18 to −2.43 for N.", "The remaining notes are on the crystal's structure and ground state.", "Without a U, the gap in r²SCAN of a compound with moments on an open d shell can be several times too narrow."]}, "run_times": {"this_property": ["r²SCAN finite-difference Γ-point phonons with their ground state (16 atoms, 192 k-points, spin-polarised): 5.3 min on 16 vCPUs (Intel Xeon 6975P-C).", "r²SCAN single point with Berry-phase polarisation, 9 runs (16 atoms, 245 k-points, spin-polarised): 20 s to 4.0 min each on 4 vCPUs, summing to 26 min.", "r²SCAN single point with Berry-phase polarisation, 2 runs (16 atoms, 245 k-points, spin-polarised): 4 s each on one H100 GPU.", "r²SCAN single point with Berry-phase polarisation, 2 runs (16 atoms, 245 k-points, spin-polarised): 30 to 37 s each on 16 vCPUs (AMD EPYC).", "HSE06 single point (16 atoms, 32 k-points, spin-polarised): 18 s on 16 vCPUs (AMD EPYC).", "HSE06 DFPT permittivity and Born charges with their ground state (16 atoms, 32 k-points, spin-polarised): 25 min on 32 vCPUs (Intel Xeon).", "PBEsol+U single point, 5 runs (16 atoms, spin-polarised): from 6 s (32 k-points, light settings) to 60 s (192 k-points) on 4 vCPUs, summing to 97 s.", "PBEsol+U search for the lowest filling of the orbitals, 2 runs (16 atoms, 16 k-points, spin-polarised, light settings): 7 s each on 4 vCPUs.", "PBEsol+U single point with band energies, 3 runs (16 atoms, 192 k-points, spin-polarised): from 23 s (bands at 9 k-points) to 2.2 min (bands at 181 k-points) on 4 vCPUs, summing to 3.1 min.", "PBEsol+U DFPT permittivity and Born charges with their ground state (16 atoms, 192 k-points, 700-point k-mesh for the density and further k-points of its own for the field's response, spin-polarised): 15 s on one H100 GPU.", "Together these used 17 vCPU-hours and 24 s of an H100."]}}